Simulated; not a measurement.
{"formula": "NbW3Mo4", "space_group": "Pmmm", "property": "relaxed structure and formation energy", "method": {"name": "r²SCAN", "program": "dft", "known_error": "On alloys and other crystals with few anions or none in our tests, it missed measured formation enthalpies by 0.05 eV per atom and volumes by 1.5% on average. Its competing phases and elements may have used any of our builds. Put on one zero, their energies agreed within 0.13 meV per atom in nine of ten, but about one magnetic run in fifty ended in another state."}, "notes": ["A learned potential took the relaxation's first steps, and DFT finished it. No distortion of lower symmetry was looked for, except any that an order of spins or orbitals brings, so the crystal may be unstable against one.", "The values with spin–orbit coupling rest on a further run, with no atom moved. All the others leave it out.", "The hull is built from a list of measured and predicted phases of these elements, in the same method. Most of those were relaxed by a learned potential and then loosely by DFT, which in a few left the potential's cell as it was.", "In our tests the cohesive energies of 22 transition metals missed by 0.4 eV per atom on average, and a compound carries its elements' errors in proportion.", "The states at the Fermi level are averaged over about 0.1 eV.", "A label such as W1 counts that element's sites, in the structure's order.", "The formation energy is relative to bcc Nb, bcc W and bcc Mo.", "Our list of phases has no other structure of this formula, so none was compared."], "structure": {"cell": {"a": 3.175, "b": 4.484, "c": 8.981}, "sites": [["Nb", "1a", 0, 0, 0], ["W", "1c", 0, 0, 0.5], ["W", "2r", 0, 0.5, 0.2517], ["Mo", "1f", 0.5, 0.5, 0], ["Mo", "1h", 0.5, 0.5, 0.5], ["Mo", "2s", 0.5, 0, 0.2546]], "relaxed_in": "r²SCAN", "before_relaxation": {"source": "a calculated one from the Alexandria database", "space_group": "Pmmm", "cell": {"a": 3.184, "b": 4.511, "c": 9.026}, "sites": [["Nb", "1a", 0, 0, 0], ["W", "1c", 0, 0, 0.5], ["W", "2r", 0, 0.5, 0.2514], ["Mo", "1f", 0.5, 0.5, 0], ["Mo", "1h", 0.5, 0.5, 0.5], ["Mo", "2s", 0.5, 0, 0.2543]]}}, "values": {"formation_energy_eV_per_atom": -0.055, "energy_above_hull_meV_per_atom": 5, "cohesive_energy_eV_per_atom": 6.66, "band_gap_eV": 0.0, "states_at_fermi_level_per_eV_per_atom": 0.46, "unenhanced_sommerfeld_coefficient_mJ_per_K2_per_mol_of_atoms": 1.08, "density_g_per_cm3": 13.35, "volume_Å3_per_atom": 15.98, "magnetic_order": "none", "formation_energy_with_spin_orbit_eV_per_atom": -0.049, "band_gap_with_spin_orbit_eV": 0.0, "states_at_fermi_level_with_spin_orbit_per_eV_per_atom": 0.44, "dimensions_of_bonding": 3, "is_polar": false, "nearest_neighbours_Å": {"W–Mo": 2.72, "Nb–Mo": 2.75}, "neighbours": {"Nb": "8 Mo (4 at 2.75 and 4 at 2.78 Å), 2 Nb at 3.18 Å and 4 W at 3.18 Å", "W1": "8 Mo (4 at 2.72 and 4 at 2.75 Å) and 6 W (4 at 3.16 and 2 at 3.18 Å)", "W2": "8 Mo (2 at 2.74, 4 at 2.75 and 2 at 2.76 Å), 4 W (2 at 3.16 and 2 at 3.18 Å) and 2 Nb at 3.18 Å", "Mo1": "4 Nb at 2.75 Å, 4 W at 2.76 Å and 6 Mo (2 at 3.18 and 4 at 3.20 Å)", "Mo2": "8 W (4 at 2.74 and 4 at 2.75 Å) and 6 Mo (4 at 3.14 and 2 at 3.18 Å)", "Mo3": "6 W (2 at 2.72 and 4 at 2.75 Å), 2 Nb at 2.78 Å and 6 Mo (2 at 3.14, 2 at 3.18 and 2 at 3.20 Å)"}, "lowest_mixture_of_other_formulas": [{"formula": "NbW5Mo6", "space_group": "Immm", "share_of_atoms": 0.75, "formation_energy_eV_per_atom": -0.044, "structure_is_from": "Alexandria"}, {"formula": "NbWMo2", "space_group": "Fm-3m", "share_of_atoms": 0.25, "formation_energy_eV_per_atom": -0.107, "structure_is_from": "OQMD"}], "energy_above_that_mixture_meV_per_atom": 5}, "notes_on_the_results": {"notes": ["The relaxed crystal is itself among the listed phases, one from Alexandria.", "No lower state came from starting with parallel or opposed spins."]}, "run_times": {"relaxation_and_ground_state": ["The learned potential PET-MAD, first guess at the structure, which DFT may not use (8 atoms): 14 s on 4 vCPUs (AMD EPYC).", "r²SCAN single point, 11 runs (8 atoms): from 8 s (252 k-points, light settings) to 19 s (252 k-points, spin-polarised, light settings) on 4 vCPUs (AMD EPYC), summing to 2.5 min.", "r²SCAN single point, 2 runs (16 atoms, 120 k-points, spin-polarised, light settings): 12 to 16 s each on 16 vCPUs (AMD EPYC).", "r²SCAN relaxation, 2 runs (8 atoms): 8 s (288 k-points, 5 steps) and 12 s (704 k-points, 4 steps) on 16 vCPUs (AMD EPYC).", "r²SCAN single point with band energies (8 atoms, 324 k-points, bands at 296 k-points): 9 s on 16 vCPUs (AMD EPYC).", "r²SCAN single point with density of states (8 atoms, 180 k-points, 1,440-point k-mesh for the density of states): 8 s on 16 vCPUs (AMD EPYC).", "r²SCAN+SOC single point with density of states (8 atoms, 180 k-points, 1,440-point k-mesh for the density of states): 25 s on 16 vCPUs (AMD EPYC).", "Together these used 35 vCPU-minutes."]}}